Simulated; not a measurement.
{"material": "amorphous Ge₂₇In₁₈Se₂₉Te₂₆", "family": "infrared chalcogenide glasses", "design": {"base": "Ge", "second": "In", "second_percent": 18, "third": "Te", "third_percent": 26, "fourth": "Se", "fourth_percent": 29}, "nominal_atomic_percent": {"Ge": 27.0, "In": 18.0, "Se": 29.0, "Te": 26.0}, "method": "One cell of this glass, which learned potentials quenched from the melt and DFT then relaxed. One cell's values scatter about the glass's. The melts were cooled under a load, which was chosen to bring six trial glasses near their measured densities. So fast a quench leaves more disorder than a real glass has, and the composition may really crystallise or unmix. VASP then calculated the cells in r²SCAN+rVV10 at one k-point, without spin. A cell counts as relaxed if no force is over 0.15 eV/Å. A learned potential proposes how the ions follow a strain or a field, and directions in which it slides are pinned. That can leave one cell's modulus a fifth too high. The moduli are Voigt's averages, an upper bound. Neighbours are counted within 0.4 Å of the sum of their covalent radii but not across four-membered rings, and their means are over the atoms. The mean bond length averages each kind of bond's median. The formation energy is from the elements' crystals and molecules, whose runs had their own cutoff and k-meshes, with no correction. The electrons' responses are plain r²SCAN's. The spectrum is of independent electrons on a finer mesh, with the empty bands raised by HSE06's shift. Tauc's line is fitted where α is 100,000 to 400,000 per cm. The index is at 1550 nm, from that spectrum alone. The index leaves out the defects' absorption, below the Tauc gap or under 0.25 eV in r²SCAN. A nearly gapless cell's index can be a fifth from the others'.", "check_against_measurements": {"summary": "Against measurements on chalcogenide films and glasses, this method's mean error, and its root-mean-square error in a change, were: density 3% low and 4% (32 cases, and 1 with no value); Young's modulus 14% low and 20% (32 cases); index 7% high and 11% (18 cases); dielectric constant κ 4% high and 24% (8 cases, and 2 with no value); Tauc gap 22% low and 29% (27 cases). Over amorphous materials of all sorts, they were 1% high and 2% for 50 bond lengths, and 1% high and 13% for 53 coordination numbers. Between like materials the Tauc gap did no better than predicting no change. There were too few cases to judge dielectric constant κ. No formation energy or thermal conductivity was compared.", "properties": {"density": {"bar": "met", "least_change_taken_as_resolved": "10%"}, "Young's modulus": {"bar": "missed, with an error in a change of 20%, against a bar of 13% and 44% for predicting no change", "least_change_taken_as_resolved": "22%"}, "refractive index": {"bar": "missed, with an error in a change of 11%, against a bar of 3.5% and 22% for predicting no change", "least_change_taken_as_resolved": "13%"}, "mean bond length": {"bar": "missed, with an error in a change of 2.7% among films, against a bar of 2% and 22% for predicting no change", "least_change_taken_as_resolved": "4%"}, "mean coordination number": {"bar": "missed, with an error in a change of 13% (15% among films), against a bar of 10% and 69% for predicting no change", "least_change_taken_as_resolved": "17%"}}, "failed": {"Tauc gap, between like materials": "an error in a change of 29%, against a bar of 9% and 24% for predicting no change"}}, "atoms_in_the_cell": {"Ge": 27, "In": 18, "Se": 29, "Te": 26}, "density_g_per_cm3": 5.279, "youngs_modulus_gpa": 30.031, "mean_coordination": 3.4, "mean_bond_length_angstrom": 2.696, "formation_energy_ev_per_atom": -0.217, "static_dielectric_constant": 20.493, "refractive_index": 3.753, "tauc_gap_ev": 0.541, "bulk_modulus_gpa": 22.763, "shear_modulus_gpa": 11.73, "electronic_dielectric_constant": 11.47, "hse06_gap_between_levels_at_gamma_ev": 0.913, "failures": [], "structure_from_the_learned_potential": {"cubic_cell_side_angstrom": 14.377, "positions_angstrom": {"Ge": [[5.435, 10.88, 1.86], [1.733, 2.83, 12.56], [1.894, 13.263, 13.054], [3.95, 1.76, 5.894], [7.607, 13.891, 6.221], [13.911, 0.861, 4.762], [4.729, 5.127, 14.205], [8.937, 13.553, 9.691], [10.748, 9.045, 11.357], [7.513, 7.813, 9.895], [13.736, 8.78, 9.068], [2.989, 2.325, 1.547], [13.176, 7.926, 3.436], [1.765, 8.145, 8.733], [13.561, 6.346, 11.636], [7.586, 11.371, 9.863], [0.343, 1.772, 8.73], [4.448, 2.141, 12.765], [7.152, 8.766, 13.666], [13.664, 3.867, 12.049], [7.37, 10.855, 12.332], [4.17, 9.6, 8.677], [13.149, 7.412, 5.899], [5.575, 4.985, 5.263], [0.649, 12.066, 9.253], [1.291, 2.383, 3.595], [4.949, 7.691, 0.045]], "In": [[7.934, 7.537, 2.961], [2.7, 7.867, 4.981], [11.213, 14.274, 7.117], [1.505, 9.74, 12.064], [7.774, 3.732, 2.13], [10.943, 6.031, 0.286], [3.678, 12.542, 4.971], [6.726, 0.467, 2.634], [1.395, 10.107, 1.45], [9.138, 6.708, 6.478], [4.141, 2.92, 9.427], [8.735, 14.078, 13.801], [11.728, 4.128, 4.167], [10.072, 0.167, 3.591], [6.656, 9.819, 6.104], [12.566, 1.97, 0.946], [13.868, 11.175, 5.313], [11.635, 0.611, 11.333]], "Se": [[12.277, 2.16, 6.027], [9.834, 12.688, 5.564], [11.603, 5.632, 6.436], [8.608, 13.121, 1.97], [8.86, 0.863, 11.363], [3.45, 9.531, 14.008], [13.486, 10.46, 10.698], [11.67, 3.762, 13.512], [10.32, 2.738, 2.412], [5.316, 8.391, 10.554], [4.339, 0.669, 3.728], [11.494, 14.313, 13.857], [8.021, 1.535, 4.693], [8.314, 5.851, 0.752], [11.262, 6.583, 2.859], [2.32, 3.456, 5.5], [8.003, 5.277, 4.552], [11.309, 13.014, 9.466], [13.9, 13.497, 6.493], [6.035, 11.557, 8.048], [12.347, 6.883, 9.639], [5.627, 2.964, 7.081], [8.965, 9.567, 9.002], [8.74, 0.899, 7.982], [8.955, 8.951, 5.193], [13.946, 3.883, 2.764], [6.094, 11.644, 4.296], [1.664, 3.714, 9.371], [0.251, 11.41, 13.758]], "Te": [[2.075, 4.678, 0.138], [12.576, 8.013, 13.492], [1.705, 6.99, 11.229], [6.9, 1.871, 0.165], [0.854, 1.06, 0.096], [12.41, 2.96, 9.87], [6.102, 12.747, 13.448], [12.811, 10.458, 2.83], [8.689, 7.216, 12.155], [5.078, 7.468, 6.559], [7.932, 5.579, 8.672], [2.875, 12.311, 2.266], [4.741, 0.537, 10.689], [12.747, 14.0, 2.784], [8.596, 9.662, 1.27], [0.324, 14.199, 10.915], [9.917, 11.357, 12.591], [3.24, 14.1, 7.287], [12.179, 9.592, 7.068], [3.042, 11.459, 10.457], [5.396, 4.386, 11.582], [2.053, 10.372, 6.14], [5.04, 8.156, 2.677], [1.223, 7.392, 2.53], [0.984, 6.32, 6.868], [4.995, 4.32, 2.662]]}}, "structure_relaxed_by_dft": {"cubic_cell_side_angstrom": 14.472, "positions_angstrom": {"Ge": [[6.09, 10.823, 1.962], [1.799, 2.821, 12.632], [1.811, 13.352, 13.26], [3.981, 1.721, 5.779], [7.774, 13.853, 6.252], [13.945, 0.843, 4.779], [4.706, 5.204, 14.185], [9.067, 13.553, 9.808], [10.91, 9.127, 11.457], [7.63, 7.889, 9.964], [13.79, 8.782, 9.096], [3.02, 2.595, 1.606], [13.524, 7.447, 3.114], [1.717, 8.158, 8.877], [13.513, 6.356, 11.783], [7.717, 11.387, 9.928], [0.254, 1.774, 8.864], [4.467, 2.242, 12.473], [7.241, 8.913, 13.706], [13.682, 3.872, 12.25], [7.55, 10.963, 12.363], [4.224, 9.683, 8.827], [13.266, 7.409, 5.696], [5.381, 5.029, 5.317], [0.618, 12.099, 9.39], [1.203, 2.431, 3.62], [5.015, 7.853, 0.045]], "In": [[8.217, 7.417, 2.897], [2.732, 8.017, 5.409], [11.35, 14.205, 7.116], [1.547, 9.798, 12.282], [7.591, 3.764, 2.105], [10.861, 5.939, 0.439], [3.923, 12.507, 4.904], [6.928, 1.141, 2.787], [1.469, 10.16, 1.615], [9.181, 6.606, 6.433], [4.084, 3.064, 9.236], [8.548, 14.465, 13.879], [11.669, 4.149, 4.18], [10.146, 0.145, 3.618], [6.862, 9.852, 6.333], [12.566, 1.975, 0.988], [0.064, 11.474, 4.852], [11.728, 0.544, 11.461]], "Se": [[12.265, 2.066, 6.023], [10.003, 12.639, 5.524], [11.706, 5.624, 6.453], [8.38, 13.546, 1.961], [8.933, 0.863, 11.375], [3.519, 9.791, 14.229], [13.619, 10.441, 10.811], [11.611, 3.759, 13.627], [10.361, 2.709, 2.411], [5.473, 8.511, 10.697], [4.466, 0.722, 3.638], [11.38, 14.443, 13.988], [8.339, 1.503, 5.052], [8.189, 5.805, 0.592], [10.895, 6.587, 2.981], [2.277, 3.373, 5.576], [7.813, 5.162, 4.648], [11.444, 13.052, 9.544], [14.051, 13.546, 6.465], [6.021, 11.631, 8.244], [12.441, 6.873, 9.721], [5.675, 2.928, 6.972], [9.022, 9.577, 8.927], [8.882, 0.711, 8.059], [9.045, 8.892, 5.203], [13.987, 4.047, 2.885], [6.358, 11.613, 4.394], [1.528, 3.739, 9.406], [0.246, 11.434, 13.971]], "Te": [[2.012, 4.77, 0.063], [12.467, 7.985, 13.668], [1.595, 7.049, 11.41], [6.438, 2.003, 14.33], [0.809, 1.117, 0.117], [12.44, 2.909, 10.02], [6.194, 12.902, 13.254], [13.06, 10.102, 2.886], [8.822, 7.356, 12.229], [5.205, 7.557, 6.752], [8.075, 5.64, 8.79], [2.012, 12.634, 2.863], [4.688, 0.605, 10.394], [12.799, 14.059, 2.764], [8.644, 9.888, 1.297], [0.267, 14.222, 11.114], [10.096, 11.438, 12.631], [3.351, 14.105, 7.133], [12.534, 9.609, 6.961], [3.035, 11.524, 10.626], [5.238, 4.601, 11.34], [2.221, 10.549, 6.468], [5.416, 8.232, 2.667], [1.889, 7.542, 2.796], [0.933, 6.359, 6.97], [4.76, 4.646, 2.555]]}}, "run_times": ["melt and quench on a learned NEP in LAMMPS, and an anneal on PET-MAD-S 1.6, 6 runs (100 atoms): 1,119 to 1,469 s each on 4 vCPUs (AMD EPYC).", "r²SCAN+rVV10 relaxation in VASP, 6 runs (100 atoms): 616 to 1,877 s each on 16 vCPUs (AMD EPYC).", "r²SCAN response to a field in VASP, 3 runs (100 atoms): 1,764 to 8,513 s each on 16 vCPUs (AMD EPYC).", "r²SCAN+rVV10 force constants in VASP, 2 runs (100 atoms): 509 to 758 s each on 16 vCPUs (AMD EPYC).", "r²SCAN+rVV10 elastic constants in VASP, 6 runs (100 atoms): 638 to 2,024 s each on 16 vCPUs (AMD EPYC, Intel Xeon).", "HSE06 levels in VASP, 4 runs (100 atoms): 159 to 341 s each on 16 vCPUs (AMD EPYC).", "r²SCAN optical spectrum in VASP, 4 runs (100 atoms): 400 to 593 s each on 16 vCPUs (AMD EPYC, Intel Xeon).", "r²SCAN response to a field in VASP, with no result: 130 s on 16 vCPUs (AMD EPYC)."]}